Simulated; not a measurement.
{"series": "On fluorinated β-Ga₂O₃(010), with 11.6 F per nm², a reagent hands one CH₃ to one Ga atom, and leaves with one of the surface's halogen atoms", "what_changes": "the reagent", "about": "These values are gathered from the members' own records, and the series may have further members that aren't given here. A pair of members is compared in the methods that have both. The methods disagree on it if two put it in opposite orders, each by more than any stated margin, and it's otherwise too close to tell if one is within that margin. Signs are counted likewise. A percentage is null where the mean size is within the margin. Agreement between methods doesn't show that they're right.", "quantities": [{"quantity": "the barrier from the lowest earlier minimum on the surface to the saddle, in eV", "methods_and_checks": ["A model of a step in thermal atomic layer etching. Materials and reagents are varied systematically, so this pair needn't be a known or workable etch. A star marks what is bound to the surface. Each gas is the one written molecule, though some would condense or form dimers, as those of Al and Ga do strongly. Plane-wave PAW DFT on slabs in the DFT code, with no zero-point terms. A learned potential proposed the structures, r²SCAN+rVV10 converged them, and any other method is a single point on those. This sort missed our check against the temperatures at which chlorosilanes begin to exchange Cl for F on fluoride powders, which tests only an order. Over 14 cases, the path's highest point over the free reagent in r²SCAN+rVV10 put 16 of 22 like pairs (73%) in the measured order, where the mark was 75% and chance gives 50%. No other reagent or sort of surface was tested. Si(CH₃)₄, which doesn't react, lay above SiCl₄ on 5 of the 5 fluorides that have both values, where the mark was 5 of 6. No single step's measured barrier was found. RPBE has no dispersion term, so can put a state that dispersion binds, as it does a large adsorbed molecule, far too high. The methods' agreement is therefore also counted without it. A search with twice the effort and another seed led DFT to a highest saddle or a product over 0.1 eV lower in 8 of 28 repeated cases (by up to 1.19 eV), and to another sort of outcome in 3. On bare oxides alone, it found a lower one in 4 of 7. "], "members": [{"member": "Al(CH₃)₃", "note": "F* + Al(CH₃)₃ → CH₃* + AlF(CH₃)₂. Al goes to a bridging F that isn't bonded to that Ga atom. The path starts with the metal atom's site already opened, whose barrier is unknown. In r²SCAN+rVV10 this path's own products lie 1.1 eV above the saddle. It's on the prepared surface, which can rebuild to a lower form. Its path's highest saddle is another motion's."}, {"member": "AlCl(CH₃)₂", "note": "F* + AlCl(CH₃)₂ → CH₃* + AlFCl(CH₃). Al goes to a bridging F that isn't bonded to that Ga atom. In r²SCAN+rVV10 this path's own products lie 1.6 eV above the saddle. It's on the prepared surface, which can rebuild to a lower form. Its path's highest saddle is another motion's."}, {"member": "B(CH₃)₃", "note": "F* + B(CH₃)₃ → CH₃* + BF(CH₃)₂. B goes to a bridging F of the same Ga atom. It's on the prepared surface, which can rebuild to a lower form.", "r²SCAN+rVV10": 0.36, "HSE06-D3(BJ)": 0.3, "rev-vdW-DF2": 0.38, "RPBE": 0.43, "ωB97M-V": 0.37}, {"member": "Ga(CH₃)₃", "note": "F* + Ga(CH₃)₃ → CH₃* + GaF(CH₃)₂. Ga goes to a terminal F that isn't bonded to that Ga atom. It's on the prepared surface, which can rebuild to a lower form. A path with no barrier was found."}, {"member": "Si(CH₃)₄", "note": "F* + Si(CH₃)₄ → CH₃* + SiF(CH₃)₃. Si goes to a terminal F that isn't bonded to that Ga atom. In r²SCAN+rVV10 this path's own products lie 0.2 eV above the saddle. It's on the prepared surface, which can rebuild to a lower form. Its own record lists a doubt.", "r²SCAN+rVV10": 0.65, "HSE06-D3(BJ)": 0.68, "rev-vdW-DF2": 0.51, "RPBE": 0.44, "ωB97M-V": 0.51}, {"member": "Zn(CH₃)₂", "note": "F* + Zn(CH₃)₂ → CH₃* + ZnF(CH₃). Zn goes to a terminal F that isn't bonded to that Ga atom. It's on the prepared surface, which can rebuild to a lower form. A path with no barrier was found."}], "agreement": {"margin": 0.03, "all methods but RPBE": {"on_each_member's_sign": {"agree": 2, "disagree": 0}, "on_each_pair's_order": {"agree": 1, "disagree": 0}}, "all methods": {"on_each_member's_sign": {"agree": 2, "disagree": 0}, "on_each_pair's_order": {"agree": 0, "disagree": 0, "too_close_to_tell": 1}}, "HSE06-D3(BJ) against r²SCAN+rVV10": {"on_each_member's_sign": {"agree": 2, "disagree": 0}, "on_each_pair's_order": {"agree": 1, "disagree": 0}, "mean_difference": -0.015, "mean_absolute_difference_as_percent_of_the_mean_size": 8.9, "mean_absolute_difference_in_changes_between_members_as_percent_of_their_mean_size": 31.0}, "rev-vdW-DF2 against r²SCAN+rVV10": {"on_each_member's_sign": {"agree": 2, "disagree": 0}, "on_each_pair's_order": {"agree": 1, "disagree": 0}, "mean_difference": -0.06, "mean_absolute_difference_as_percent_of_the_mean_size": 15.8, "mean_absolute_difference_in_changes_between_members_as_percent_of_their_mean_size": 55.2}, "ωB97M-V against r²SCAN+rVV10": {"on_each_member's_sign": {"agree": 2, "disagree": 0}, "on_each_pair's_order": {"agree": 1, "disagree": 0}, "mean_difference": -0.065, "mean_absolute_difference_as_percent_of_the_mean_size": 14.9, "mean_absolute_difference_in_changes_between_members_as_percent_of_their_mean_size": 51.7}, "RPBE against r²SCAN+rVV10": {"on_each_member's_sign": {"agree": 2, "disagree": 0}, "on_each_pair's_order": {"agree": 0, "disagree": 0, "too_close_to_tell": 1}, "mean_difference": -0.07, "mean_absolute_difference_as_percent_of_the_mean_size": 27.7, "mean_absolute_difference_in_changes_between_members_as_percent_of_their_mean_size": 96.6}}}, {"quantity": "the largest rise on the whole way from the reactants to the products, any desorption included, in eV", "methods_and_checks": ["A model of a step in thermal atomic layer etching. Materials and reagents are varied systematically, so this pair needn't be a known or workable etch. A star marks what is bound to the surface. Each gas is the one written molecule, though some would condense or form dimers, as those of Al and Ga do strongly. Plane-wave PAW DFT on slabs in the DFT code, with no zero-point terms. A learned potential proposed the structures, r²SCAN+rVV10 converged them, and any other method is a single point on those. This sort missed our check against the temperatures at which chlorosilanes begin to exchange Cl for F on fluoride powders, which tests only an order. Over 14 cases, the path's highest point over the free reagent in r²SCAN+rVV10 put 16 of 22 like pairs (73%) in the measured order, where the mark was 75% and chance gives 50%. No other reagent or sort of surface was tested. Si(CH₃)₄, which doesn't react, lay above SiCl₄ on 5 of the 5 fluorides that have both values, where the mark was 5 of 6. No single step's measured barrier was found. RPBE has no dispersion term, so can put a state that dispersion binds, as it does a large adsorbed molecule, far too high. The methods' agreement is therefore also counted without it. A search with twice the effort and another seed led DFT to a highest saddle or a product over 0.1 eV lower in 8 of 28 repeated cases (by up to 1.19 eV), and to another sort of outcome in 3. On bare oxides alone, it found a lower one in 4 of 7. "], "members": [{"member": "Al(CH₃)₃", "note": "F* + Al(CH₃)₃ → CH₃* + AlF(CH₃)₂. Al goes to a bridging F that isn't bonded to that Ga atom. The path starts with the metal atom's site already opened, whose barrier is unknown. In r²SCAN+rVV10 this path's own products lie 1.1 eV above the saddle. Its path's highest saddle is another motion's. It's on the prepared surface, which can rebuild to a lower form. In r²SCAN+rVV10 it is the leaving molecule's desorption (with any later settling of the surface), after the exchange, from the most strongly bound state that a separate search found, into which no path was calculated. Along the path alone it's 1.81 eV. Its own record lists a doubt. DFT also found a path with no barrier, whose end or products lie higher.", "r²SCAN+rVV10": 2.54, "HSE06-D3(BJ)": 2.2, "rev-vdW-DF2": 1.91, "RPBE": 0.57, "ωB97M-V": 2.47}, {"member": "AlCl(CH₃)₂", "note": "F* + AlCl(CH₃)₂ → CH₃* + AlFCl(CH₃). Al goes to a bridging F that isn't bonded to that Ga atom. In r²SCAN+rVV10 this path's own products lie 1.6 eV above the saddle. It's on the prepared surface, which can rebuild to a lower form. Only a later part of the step has a saddle."}, {"member": "B(CH₃)₃", "note": "F* + B(CH₃)₃ → CH₃* + BF(CH₃)₂. B goes to a bridging F of the same Ga atom. It's on the prepared surface, which can rebuild to a lower form.", "r²SCAN+rVV10": 1.2, "HSE06-D3(BJ)": 0.99, "rev-vdW-DF2": 0.83, "RPBE": 1.06, "ωB97M-V": 1.16}, {"member": "Ga(CH₃)₃", "note": "F* + Ga(CH₃)₃ → CH₃* + GaF(CH₃)₂. Ga goes to a terminal F that isn't bonded to that Ga atom. It's on the prepared surface, which can rebuild to a lower form. Its path ends far above the lowest product."}, {"member": "Si(CH₃)₄", "note": "F* + Si(CH₃)₄ → CH₃* + SiF(CH₃)₃. Si goes to a terminal F that isn't bonded to that Ga atom. In r²SCAN+rVV10 this path's own products lie 0.2 eV above the saddle. It's on the prepared surface, which can rebuild to a lower form. Its path ends far above the lowest product."}, {"member": "Zn(CH₃)₂", "note": "F* + Zn(CH₃)₂ → CH₃* + ZnF(CH₃). Zn goes to a terminal F that isn't bonded to that Ga atom. It's on the prepared surface, which can rebuild to a lower form. Its path ends far above the lowest product."}], "agreement": {"margin": 0.03, "all methods but RPBE": {"on_each_member's_sign": {"agree": 2, "disagree": 0}, "on_each_pair's_order": {"agree": 1, "disagree": 0}}, "all methods": {"on_each_member's_sign": {"agree": 2, "disagree": 0}, "on_each_pair's_order": {"agree": 0, "disagree": 1}}, "HSE06-D3(BJ) against r²SCAN+rVV10": {"on_each_member's_sign": {"agree": 2, "disagree": 0}, "on_each_pair's_order": {"agree": 1, "disagree": 0}, "mean_difference": -0.275, "mean_absolute_difference_as_percent_of_the_mean_size": 14.7, "mean_absolute_difference_in_changes_between_members_as_percent_of_their_mean_size": 9.7}, "rev-vdW-DF2 against r²SCAN+rVV10": {"on_each_member's_sign": {"agree": 2, "disagree": 0}, "on_each_pair's_order": {"agree": 1, "disagree": 0}, "mean_difference": -0.5, "mean_absolute_difference_as_percent_of_the_mean_size": 26.7, "mean_absolute_difference_in_changes_between_members_as_percent_of_their_mean_size": 19.4}, "ωB97M-V against r²SCAN+rVV10": {"on_each_member's_sign": {"agree": 2, "disagree": 0}, "on_each_pair's_order": {"agree": 1, "disagree": 0}, "mean_difference": -0.055, "mean_absolute_difference_as_percent_of_the_mean_size": 2.9, "mean_absolute_difference_in_changes_between_members_as_percent_of_their_mean_size": 2.2}, "RPBE against r²SCAN+rVV10": {"on_each_member's_sign": {"agree": 2, "disagree": 0}, "on_each_pair's_order": {"agree": 0, "disagree": 1}, "mean_difference": -1.06, "mean_absolute_difference_as_percent_of_the_mean_size": 56.4, "mean_absolute_difference_in_changes_between_members_as_percent_of_their_mean_size": 136.6}}}, {"quantity": "the saddle's energy from the gas, in eV", "methods_and_checks": ["A model of a step in thermal atomic layer etching. Materials and reagents are varied systematically, so this pair needn't be a known or workable etch. A star marks what is bound to the surface. Each gas is the one written molecule, though some would condense or form dimers, as those of Al and Ga do strongly. Plane-wave PAW DFT on slabs in the DFT code, with no zero-point terms. A learned potential proposed the structures, r²SCAN+rVV10 converged them, and any other method is a single point on those. This sort missed our check against the temperatures at which chlorosilanes begin to exchange Cl for F on fluoride powders, which tests only an order. Over 14 cases, the path's highest point over the free reagent in r²SCAN+rVV10 put 16 of 22 like pairs (73%) in the measured order, where the mark was 75% and chance gives 50%. No other reagent or sort of surface was tested. Si(CH₃)₄, which doesn't react, lay above SiCl₄ on 5 of the 5 fluorides that have both values, where the mark was 5 of 6. No single step's measured barrier was found. RPBE has no dispersion term, so can put a state that dispersion binds, as it does a large adsorbed molecule, far too high. The methods' agreement is therefore also counted without it. A search with twice the effort and another seed led DFT to a highest saddle or a product over 0.1 eV lower in 8 of 28 repeated cases (by up to 1.19 eV), and to another sort of outcome in 3. On bare oxides alone, it found a lower one in 4 of 7. "], "members": [{"member": "Al(CH₃)₃", "note": "F* + Al(CH₃)₃ → CH₃* + AlF(CH₃)₂. Al goes to a bridging F that isn't bonded to that Ga atom. The path starts with the metal atom's site already opened, whose barrier is unknown. In r²SCAN+rVV10 this path's own products lie 1.1 eV above the saddle. It's on the prepared surface, which can rebuild to a lower form. Its path's highest saddle is another motion's."}, {"member": "AlCl(CH₃)₂", "note": "F* + AlCl(CH₃)₂ → CH₃* + AlFCl(CH₃). Al goes to a bridging F that isn't bonded to that Ga atom. In r²SCAN+rVV10 this path's own products lie 1.6 eV above the saddle. It's on the prepared surface, which can rebuild to a lower form. Its path's highest saddle is another motion's."}, {"member": "B(CH₃)₃", "note": "F* + B(CH₃)₃ → CH₃* + BF(CH₃)₂. B goes to a bridging F of the same Ga atom. It's on the prepared surface, which can rebuild to a lower form.", "r²SCAN+rVV10": -0.27, "HSE06-D3(BJ)": -0.19, "rev-vdW-DF2": -0.02, "RPBE": 1.06, "ωB97M-V": -0.19}, {"member": "Ga(CH₃)₃", "note": "F* + Ga(CH₃)₃ → CH₃* + GaF(CH₃)₂. Ga goes to a terminal F that isn't bonded to that Ga atom. It's on the prepared surface, which can rebuild to a lower form. A path with no barrier was found."}, {"member": "Si(CH₃)₄", "note": "F* + Si(CH₃)₄ → CH₃* + SiF(CH₃)₃. Si goes to a terminal F that isn't bonded to that Ga atom. In r²SCAN+rVV10 this path's own products lie 0.2 eV above the saddle. It's on the prepared surface, which can rebuild to a lower form. Its own record lists a doubt.", "r²SCAN+rVV10": -0.19, "HSE06-D3(BJ)": -0.16, "rev-vdW-DF2": -0.08, "RPBE": 0.92, "ωB97M-V": -0.19}, {"member": "Zn(CH₃)₂", "note": "F* + Zn(CH₃)₂ → CH₃* + ZnF(CH₃). Zn goes to a terminal F that isn't bonded to that Ga atom. It's on the prepared surface, which can rebuild to a lower form. A path with no barrier was found."}], "agreement": {"margin": 0.03, "all methods but RPBE": {"on_each_member's_sign": {"agree": 1, "disagree": 0, "too_close_to_tell": 1}, "on_each_pair's_order": {"agree": 0, "disagree": 1}}, "all methods": {"on_each_member's_sign": {"agree": 0, "disagree": 2}, "on_each_pair's_order": {"agree": 0, "disagree": 1}}, "HSE06-D3(BJ) against r²SCAN+rVV10": {"on_each_member's_sign": {"agree": 2, "disagree": 0}, "on_each_pair's_order": {"agree": 0, "disagree": 0, "too_close_to_tell": 1}, "mean_difference": 0.055, "mean_absolute_difference_as_percent_of_the_mean_size": 23.9, "mean_absolute_difference_in_changes_between_members_as_percent_of_their_mean_size": 62.5}, "rev-vdW-DF2 against r²SCAN+rVV10": {"on_each_member's_sign": {"agree": 1, "disagree": 0, "too_close_to_tell": 1}, "on_each_pair's_order": {"agree": 0, "disagree": 1}, "mean_difference": 0.18, "mean_absolute_difference_as_percent_of_the_mean_size": 78.3, "mean_absolute_difference_in_changes_between_members_as_percent_of_their_mean_size": 175.0}, "ωB97M-V against r²SCAN+rVV10": {"on_each_member's_sign": {"agree": 2, "disagree": 0}, "on_each_pair's_order": {"agree": 0, "disagree": 0, "too_close_to_tell": 1}, "mean_difference": 0.04, "mean_absolute_difference_as_percent_of_the_mean_size": 17.4, "mean_absolute_difference_in_changes_between_members_as_percent_of_their_mean_size": 100.0}, "RPBE against r²SCAN+rVV10": {"on_each_member's_sign": {"agree": 0, "disagree": 2}, "on_each_pair's_order": {"agree": 0, "disagree": 1}, "mean_difference": 1.22, "mean_absolute_difference_as_percent_of_the_mean_size": 530.4, "mean_absolute_difference_in_changes_between_members_as_percent_of_their_mean_size": 275.0}}}, {"quantity": "the adsorption energy, in eV", "methods_and_checks": ["A model of a step in thermal atomic layer etching. Materials and reagents are varied systematically, so this pair needn't be a known or workable etch. A star marks what is bound to the surface. Each gas is the one written molecule, though some would condense or form dimers, as those of Al and Ga do strongly. Plane-wave PAW DFT on slabs in the DFT code, with no zero-point terms. A learned potential proposed the structures, r²SCAN+rVV10 converged them, and any other method is a single point on those. This sort missed our check against the temperatures at which chlorosilanes begin to exchange Cl for F on fluoride powders, which tests only an order. Over 14 cases, the path's highest point over the free reagent in r²SCAN+rVV10 put 16 of 22 like pairs (73%) in the measured order, where the mark was 75% and chance gives 50%. No other reagent or sort of surface was tested. Si(CH₃)₄, which doesn't react, lay above SiCl₄ on 5 of the 5 fluorides that have both values, where the mark was 5 of 6. No single step's measured barrier was found. RPBE has no dispersion term, so can put a state that dispersion binds, as it does a large adsorbed molecule, far too high. The methods' agreement is therefore also counted without it. A search with twice the effort and another seed led DFT to a highest saddle or a product over 0.1 eV lower in 8 of 28 repeated cases (by up to 1.19 eV), and to another sort of outcome in 3. On bare oxides alone, it found a lower one in 4 of 7. "], "members": [{"member": "Al(CH₃)₃", "note": "F* + Al(CH₃)₃ → CH₃* + AlF(CH₃)₂. The gas is bound as an adduct, by its Al to the surface's F. A ligand has all but passed to the surface. It's on the prepared surface, which can rebuild to a lower form. Its own record lists a doubt.", "r²SCAN+rVV10": -2.4, "HSE06-D3(BJ)": -2.41, "rev-vdW-DF2": -2.13, "RPBE": -1.32, "ωB97M-V": -2.32}, {"member": "AlCl(CH₃)₂", "note": "F* + AlCl(CH₃)₂ → CH₃* + AlFCl(CH₃). The gas is bound as an adduct, by its Al to the surface's F. It's on the prepared surface, which can rebuild to a lower form. Its own record lists a doubt. Its path starts with one bond already parted, for which no saddle was located.", "r²SCAN+rVV10": -2.44, "HSE06-D3(BJ)": -2.31, "rev-vdW-DF2": -2.02, "RPBE": -0.79, "ωB97M-V": -2.34}, {"member": "B(CH₃)₃", "note": "F* + B(CH₃)₃ → CH₃* + BF(CH₃)₂. The gas is bound as an adduct, by its B to the surface's F. It's on the prepared surface, which can rebuild to a lower form.", "r²SCAN+rVV10": -0.62, "HSE06-D3(BJ)": -0.49, "rev-vdW-DF2": -0.4, "RPBE": 0.63, "ωB97M-V": -0.56}, {"member": "Ga(CH₃)₃", "note": "F* + Ga(CH₃)₃ → CH₃* + GaF(CH₃)₂. The gas is bound as an adduct, by its Ga to the surface's F. A ligand has all but passed to the surface. It's on the prepared surface, which can rebuild to a lower form. Its own record lists a doubt.", "r²SCAN+rVV10": -1.36, "HSE06-D3(BJ)": -1.21, "rev-vdW-DF2": -1.11, "RPBE": 0.08, "ωB97M-V": -1.28}, {"member": "Si(CH₃)₄", "note": "F* + Si(CH₃)₄ → CH₃* + SiF(CH₃)₃. It's on the prepared surface, which can rebuild to a lower form. Its own record lists a doubt.", "r²SCAN+rVV10": -0.84, "HSE06-D3(BJ)": -0.84, "rev-vdW-DF2": -0.59, "RPBE": 0.48, "ωB97M-V": -0.7}], "agreement": {"margin": 0.03, "all methods but RPBE": {"on_each_member's_sign": {"agree": 5, "disagree": 0}, "on_each_pair's_order": {"agree": 9, "disagree": 1}}, "all methods": {"on_each_member's_sign": {"agree": 2, "disagree": 3}, "on_each_pair's_order": {"agree": 9, "disagree": 1}}, "HSE06-D3(BJ) against r²SCAN+rVV10": {"on_each_member's_sign": {"agree": 5, "disagree": 0}, "on_each_pair's_order": {"agree": 9, "disagree": 1}, "mean_difference": 0.08, "mean_absolute_difference_as_percent_of_the_mean_size": 5.5, "mean_absolute_difference_in_changes_between_members_as_percent_of_their_mean_size": 8.7}, "rev-vdW-DF2 against r²SCAN+rVV10": {"on_each_member's_sign": {"agree": 5, "disagree": 0}, "on_each_pair's_order": {"agree": 9, "disagree": 1}, "mean_difference": 0.282, "mean_absolute_difference_as_percent_of_the_mean_size": 18.4, "mean_absolute_difference_in_changes_between_members_as_percent_of_their_mean_size": 8.1}, "ωB97M-V against r²SCAN+rVV10": {"on_each_member's_sign": {"agree": 5, "disagree": 0}, "on_each_pair's_order": {"agree": 9, "disagree": 0, "too_close_to_tell": 1}, "mean_difference": 0.092, "mean_absolute_difference_as_percent_of_the_mean_size": 6.0, "mean_absolute_difference_in_changes_between_members_as_percent_of_their_mean_size": 3.5}, "RPBE against r²SCAN+rVV10": {"on_each_member's_sign": {"agree": 2, "disagree": 3}, "on_each_pair's_order": {"agree": 9, "disagree": 1}, "mean_difference": 1.35, "mean_absolute_difference_as_percent_of_the_mean_size": 88.0, "mean_absolute_difference_in_changes_between_members_as_percent_of_their_mean_size": 25.6}}}, {"quantity": "the reaction energy, in eV", "methods_and_checks": ["A model of a step in thermal atomic layer etching. Materials and reagents are varied systematically, so this pair needn't be a known or workable etch. A star marks what is bound to the surface. Each gas is the one written molecule, though some would condense or form dimers, as those of Al and Ga do strongly. Plane-wave PAW DFT on slabs in the DFT code, with no zero-point terms. A learned potential proposed the structures, r²SCAN+rVV10 converged them, and any other method is a single point on those. This sort missed our check against the temperatures at which chlorosilanes begin to exchange Cl for F on fluoride powders, which tests only an order. Over 14 cases, the path's highest point over the free reagent in r²SCAN+rVV10 put 16 of 22 like pairs (73%) in the measured order, where the mark was 75% and chance gives 50%. No other reagent or sort of surface was tested. Si(CH₃)₄, which doesn't react, lay above SiCl₄ on 5 of the 5 fluorides that have both values, where the mark was 5 of 6. No single step's measured barrier was found. RPBE has no dispersion term, so can put a state that dispersion binds, as it does a large adsorbed molecule, far too high. The methods' agreement is therefore also counted without it. A search with twice the effort and another seed led DFT to a highest saddle or a product over 0.1 eV lower in 8 of 28 repeated cases (by up to 1.19 eV), and to another sort of outcome in 3. On bare oxides alone, it found a lower one in 4 of 7. "], "members": [{"member": "Al(CH₃)₃", "note": "F* + Al(CH₃)₃ → CH₃* + AlF(CH₃)₂. It's on the prepared surface, which can rebuild to a lower form. Its own record lists a doubt.", "r²SCAN+rVV10": -1.12, "HSE06-D3(BJ)": -1.35, "rev-vdW-DF2": -1.34, "RPBE": -1.49, "ωB97M-V": -1.11}, {"member": "AlCl(CH₃)₂", "note": "F* + AlCl(CH₃)₂ → CH₃* + AlFCl(CH₃). It's on the prepared surface, which can rebuild to a lower form. Its own record lists a doubt.", "r²SCAN+rVV10": -0.96, "HSE06-D3(BJ)": -1.19, "rev-vdW-DF2": -1.17, "RPBE": -1.32, "ωB97M-V": -0.95}, {"member": "B(CH₃)₃", "note": "F* + B(CH₃)₃ → CH₃* + BF(CH₃)₂. It's on the prepared surface, which can rebuild to a lower form. The surface after is in the lowest form that was found with the ligand on that atom, and not the path's own. In that form, 3 of the surface's own F have gone to new sites, and that state's energy includes this, on which the methods can differ much.", "r²SCAN+rVV10": -0.59, "rev-vdW-DF2": -0.81, "RPBE": -1.0, "HSE06-D3(BJ)": -0.86, "ωB97M-V": -0.6}, {"member": "Ga(CH₃)₃", "note": "F* + Ga(CH₃)₃ → CH₃* + GaF(CH₃)₂. It's on the prepared surface, which can rebuild to a lower form. The surface after is in the lowest form that was found with the ligand on that atom, and not the path's own. In that form, 3 of the surface's own F have gone to new sites, and that state's energy includes this, on which the methods can differ much. Its own record lists a doubt.", "r²SCAN+rVV10": -0.35, "rev-vdW-DF2": -0.6, "RPBE": -0.78, "HSE06-D3(BJ)": -0.59, "ωB97M-V": -0.32}, {"member": "Si(CH₃)₄", "note": "F* + Si(CH₃)₄ → CH₃* + SiF(CH₃)₃. It's on the prepared surface, which can rebuild to a lower form. The surface after is in the lowest form that was found with the ligand on that atom, and not the path's own. In that form, 3 of the surface's own F have gone to new sites, and that state's energy includes this, on which the methods can differ much. Its own record lists a doubt.", "r²SCAN+rVV10": -0.64, "rev-vdW-DF2": -0.83, "RPBE": -1.0, "HSE06-D3(BJ)": -0.86, "ωB97M-V": -0.64}, {"member": "Zn(CH₃)₂", "note": "F* + Zn(CH₃)₂ → CH₃* + ZnF(CH₃). It's on the prepared surface, which can rebuild to a lower form. The surface after is in the lowest form that was found with the ligand on that atom, and not the path's own. In that form, 3 of the surface's own F have gone to new sites, and that state's energy includes this, on which the methods can differ much. Its own record lists a doubt.", "r²SCAN+rVV10": -0.12, "rev-vdW-DF2": -0.37, "RPBE": -0.55, "HSE06-D3(BJ)": -0.38, "ωB97M-V": -0.11}], "agreement": {"margin": 0.03, "all methods but RPBE": {"on_each_member's_sign": {"agree": 6, "disagree": 0}, "on_each_pair's_order": {"agree": 14, "disagree": 0, "too_close_to_tell": 1}}, "all methods": {"on_each_member's_sign": {"agree": 6, "disagree": 0}, "on_each_pair's_order": {"agree": 14, "disagree": 0, "too_close_to_tell": 1}}, "HSE06-D3(BJ) against r²SCAN+rVV10": {"on_each_member's_sign": {"agree": 6, "disagree": 0}, "on_each_pair's_order": {"agree": 14, "disagree": 0, "too_close_to_tell": 1}, "mean_difference": -0.242, "mean_absolute_difference_as_percent_of_the_mean_size": 38.4, "mean_absolute_difference_in_changes_between_members_as_percent_of_their_mean_size": 5.1}, "rev-vdW-DF2 against r²SCAN+rVV10": {"on_each_member's_sign": {"agree": 6, "disagree": 0}, "on_each_pair's_order": {"agree": 14, "disagree": 0, "too_close_to_tell": 1}, "mean_difference": -0.223, "mean_absolute_difference_as_percent_of_the_mean_size": 35.4, "mean_absolute_difference_in_changes_between_members_as_percent_of_their_mean_size": 6.1}, "ωB97M-V against r²SCAN+rVV10": {"on_each_member's_sign": {"agree": 6, "disagree": 0}, "on_each_pair's_order": {"agree": 15, "disagree": 0}, "mean_difference": 0.00833, "mean_absolute_difference_as_percent_of_the_mean_size": 1.9, "mean_absolute_difference_in_changes_between_members_as_percent_of_their_mean_size": 3.3}, "RPBE against r²SCAN+rVV10": {"on_each_member's_sign": {"agree": 6, "disagree": 0}, "on_each_pair's_order": {"agree": 14, "disagree": 0, "too_close_to_tell": 1}, "mean_difference": -0.393, "mean_absolute_difference_as_percent_of_the_mean_size": 62.4, "mean_absolute_difference_in_changes_between_members_as_percent_of_their_mean_size": 8.7}}}]}